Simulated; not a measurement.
{"formula": "Ti2GeC", "space_group": "P6_3/mmc", "property": "relaxed structure and ground state", "method": {"name": "r²SCANh", "program": "dft", "in_general": "The crystal is relaxed with density functional theory in a plane-wave PAW code, using r²SCANh, a hybrid of r²SCAN with a tenth of exact exchange, with spin. DFT starts from a learned potential's guess (PET-MAD or PET-OMat) where that lies near the starting structure, and from the starting structure too where the guess goes far. A few collinear magnetic orders are tried wherever a moment survives, and the relaxation keeps the starting symmetry unless such an order lowers it. All this is at 0 K, for perfectly ordered crystals, without zero-point energy, spin–orbit coupling, a Hubbard U or long-range dispersion forces. Here r²SCAN relaxes each crystal first and searches its magnetic orders. r²SCANh then relaxes it again on a coarser k-mesh, and its energy is corrected to the usual mesh by the change that r²SCAN shows between the two. That leaves an error of about 2 meV per atom in an insulator, and up to 20 in a metal. Where both functionals give a crystal no moments and a gap of over 0.15 eV, and r²SCAN shows that the coarser mesh displaces its structure, that is corrected in the same way."}, "notes": ["r²SCANh began from r²SCAN's result, and ran on a coarser k-mesh. Its energy is corrected to the usual mesh by the change that r²SCAN shows between the two, which in a metal leaves it uncertain by 5 to 20 meV per atom."], "values": {"volume_Å3_per_atom": 13.17, "density_g_per_cm3": 5.68, "formation_energy_eV_per_atom": -0.897, "band_gap_eV": 0.0, "magnetic_order": "none"}, "structure": {"cell": {"a": 3.066, "c": 12.941}, "sites": [["Ti", "4f", "1/3", "2/3", 0.5892], ["Ge", "2c", "1/3", "2/3", 0.25], ["C", "2a", 0, 0, 0]], "relaxed_in": "r²SCANh", "starting_structure": "a calculated one from the Materials Project", "before_relaxation": {"space_group": "P6_3/mmc", "cell": {"a": 3.087, "c": 12.916}, "sites": [["Ti", "4f", "1/3", "2/3", 0.5893], ["Ge", "2c", "1/3", "2/3", 0.25], ["C", "2a", 0, 0, 0]]}}, "notes_on_the_results": {"notes": ["Relaxed Ti₂GeC: space group P6_3/mmc, 8 atoms in the primitive cell, 13.17 Å³ per atom, 5.68 g/cm³", "Neighbours: Ti has 3 C at 2.11 Å, 3 Ge at 2.73 Å and 9 Ti (3 at 2.91 and 6 at 3.07 Å). Ge has 6 Ti at 2.73 Å and 6 Ge at 3.07 Å [anticuboctahedron]. C has 6 Ti at 2.11 Å [CTi₆ octahedron].", "Formation energy: −0.897 eV per atom, from ω-Ti (space group P6/mmm, ferrimagnetic in the lowest state that our search found in r²SCANh, unlike the real metal; r²SCANh puts this form 41 meV per atom lower than hcp Ti), Ge (space group Fd-3m) and graphite (space group P6_3/mmc).", "Magnetism: no moments. No lower state with moments came from a search in r²SCAN, or from a start with high spins in r²SCANh.", "r²SCAN had relaxed the crystal to 13.30 Å³ per atom.", "Band gap (r²SCANh): none, so it is a metal."]}, "run_times": {"this_calculation": ["r²SCAN single point, 9 runs (8 atoms): from 4 s (128 k-points, spin-polarised) to 11 s (1,024 k-points) on 4 vCPUs, summing to 63 s.", "r²SCAN relaxation, 2 runs (8 atoms): 7 s (432 k-points, 5 steps) and 10 s (1,024 k-points, 4 steps) on 4 vCPUs.", "r²SCANh single point, 3 runs (8 atoms, 128 k-points): from 28 s to 5.2 min (spin-polarised) on 16 vCPUs, summing to 6.8 min.", "r²SCANh relaxation, 2 runs (8 atoms, 128 k-points): 1.8 min (5 steps) and 5.2 min (spin-polarised, 7 steps) on 16 vCPUs (AMD EPYC).", "Together these used 3.7 vCPU-hours."]}}